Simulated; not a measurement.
{"formula": "AgHgSI", "space_group": "P2_12_12_1", "property": "band gap", "method": {"name": "HSE06, without phonons or spin–orbit coupling, but for the values that name the coupling", "program": "dft", "known_error": "In our tests on 80 compounds of Cu or Ag, HSE06 missed the measured gap by 0.35 eV on average, and was usually too narrow."}, "notes": ["The change that spin–orbit coupling makes to the gap is from HSE06 made self-consistent with it."], "values": {"band_gap_eV": 2.47, "gap_type": "direct", "valence_top_at": "Γ", "conduction_bottom_at": "Γ", "least_direct_gap_eV": 2.47, "band_gap_with_spin_orbit_eV": 2.37, "least_direct_gap_with_spin_orbit_eV": 2.37}, "structure": {"cell": {"a": 7.089, "b": 7.693, "c": 8.456}, "sites": [["Ag", "4a", 0.1069, 0.1722, 0.3957], ["Hg", "4a", 0.2515, 0.7287, 0.4851], ["S", "4a", 0.0004, 0.3604, 0.1549], ["I", "4a", 0.0097, 0.3837, 0.6486]], "relaxed_in": "r²SCAN+rVV10", "starting_structure": "a calculated one from the Materials Project"}, "ground_state": {"method": "r²SCAN+rVV10", "program": "dft", "energy_above_hull_meV_per_atom": 0, "band_gap_eV": 1.77, "band_gap_with_spin_orbit_eV": 1.7, "magnetic_order": "none"}, "run_times": {"this_property": ["HSE06 single point with band energies (16 atoms, 24 k-points, bands at 4 k-points): 47 s on 16 vCPUs (AMD EPYC).", "HSE06 single point (16 atoms, 8 k-points): 22 s on 16 vCPUs (AMD EPYC).", "HSE06+SOC single point (16 atoms, 8 k-points): 2.1 min on 16 vCPUs (AMD EPYC).", "Together these used 53 vCPU-minutes."]}}